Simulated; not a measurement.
{"formula": "Sc2Ge1.8Si0.2O7", "space_group": "C2/m", "property": "random alloy", "of": {"alloy": "Sc2(Ge1-xSix)2O7", "x": 0.1}, "method": {"name": "r²SCAN on a special quasirandom cell of 110 atoms, at 0 K and without the entropy of mixing; the gap is HSE06's without spin–orbit coupling, self-consistent on one k-point, plus what a dense mesh adds in the end members, and with degenerate band edges averaged", "program": "The DFT code, and icet 4.0 for the arrangement"}, "notes": ["In our tests two codes' mixing energies differed by up to 1.3 meV per atom, which here would be 0.08 eV in the interaction parameter.", "The cell holds only 2 Si atoms, so it is a rough stand-in for a random alloy, above all for the bowing.", "The distances are means over each shared site's 4 nearest atoms.", "Coordinates of k are in the reciprocal axes of the conventional cell."], "caution": "Some of these results are doubtful; see the notes after them.", "structure": {"cell": {"a": 6.551, "b": 8.681, "c": 4.896, "beta": 102.61}, "sites": [["Sc", "4g", 0, 0.3093, 0], [{"Ge": 0.9, "Si": 0.1}, "4i", 0.2352, 0, 0.4046], ["O", "2c", 0, 0, 0.5], ["O", "4i", 0.4102, 0, 0.7288], ["O", "8j", 0.2379, 0.166, 0.2061]], "relaxed_in": "r²SCAN", "starting_structure": "one between the relaxed Sc2Ge2O7 and Sc2Si2O7, both begun in the structure of Sc2Ge2O7, which is a calculated one from the Open Quantum Materials Database"}, "values": {"band_gap_eV": 6.41, "band_gap_with_spin_orbit_eV": 6.41, "gap_type": null, "valence_top_at": "near k = (0.2, 0, 0.14)", "conduction_bottom_at": "Γ", "least_direct_gap_eV": 6.43, "gaps_to_the_conduction_edge_at_other_points_eV": {"zone-boundary point k = (0, 1, 0)": 6.5}, "bowing_at_this_x_eV": -0.24, "end_members_gaps_in_this_structure_eV": {"Sc2Ge2O7": 6.34, "Sc2Si2O7": 6.39}, "mixing_energy_meV_per_atom": 1.1, "interaction_parameter_eV_per_shared_site": 0.065, "formation_energy_eV_per_atom": -2.828, "density_g_per_cm3": 4.13, "volume_Å3_per_atom": 12.35, "volume_above_vegards_law_percent": -0.1, "mean_nearest_neighbour_distances_Å": {"Ge–O": 1.75, "Si–O": 1.63}}, "ground_state": {"method": "r²SCAN", "program": "dft", "energy_above_hull_meV_per_atom": 11}, "notes_on_the_results": {"notes": ["The direct and indirect gaps are too close to tell which is the smaller.", "The bowing is of the gap from near k = (0.2, 0, 0.14) to Γ, which is 6.34 eV in Sc2Ge2O7 and 6.83 in Sc2Si2O7.", "Among measured and predicted phases the hull is of Sc2Ge2O7 (Fd-3m) and Sc2Si2O7 (C2/m), and lies 10 meV per atom below the end members in this structure, from which the mixing energy is taken.", "The structure is the supercell's average, in Sc2Ge2O7's symmetry, and the atoms lie up to 0.34 Å from its sites. A learned potential took the relaxation's first steps, and DFT finished it.", "The formation energy is relative to hcp Sc (ferromagnetic in r²SCAN, unlike the real metal; the moments lower that metal by about 40 meV per Sc atom), diamond Ge, diamond Si and O₂ molecules."], "on_the_method": {"known_error": "In our tests on 19 crystals other than halides to which it gave over 6 eV, HSE06 missed the measured gap, mostly an edge of absorption, by 0.65 eV on average, and was usually too narrow."}}, "run_times": {"this_property": ["r²SCAN single point, 2 runs (11 atoms): 6 s (80 k-points, spin-polarised) and 10 s (270 k-points) on 4 vCPUs (AMD EPYC).", "r²SCAN relaxation (11 atoms, 80 k-points, 4 steps): 6 s on 4 vCPUs (AMD EPYC).", "r²SCAN single point with band energies (11 atoms, 80 k-points, bands at 147 k-points): 7 s on 16 vCPUs (AMD EPYC).", "r²SCAN single point with band energies (11 atoms, 80 k-points, bands at 31 k-points): 7 s on 4 vCPUs (AMD EPYC).", "The learned potential PET-MAD, first guess at the structure, which DFT may not use (11 atoms): 13 s on 4 vCPUs (AMD EPYC).", "r²SCAN single point, 4 runs (11 atoms): from 9 s (80 k-points) to 17 s (324 k-points) on 4 vCPUs, summing to 52 s.", "r²SCAN relaxation (11 atoms, 80 k-points, 4 steps): 13 s on 4 vCPUs (Intel Xeon).", "r²SCAN relaxation (110 atoms, 2×2×2 k-mesh, 6 steps): 90 s on 16 vCPUs (Intel Xeon).", "r²SCAN single point with band energies, 2 runs: 6 s (11 atoms, 80 k-points, bands at 145 k-points) and 17 s (110 atoms, 1 k-point, bands at 6 k-points) on 16 vCPUs (Intel Xeon).", "r²SCAN single point with band energies, 3 runs (11 atoms): from 6 s (10 k-points, bands at 5 k-points) to 7 s (80 k-points, bands at 11 k-points) on 4 vCPUs (Intel Xeon), summing to 19 s.", "The learned potential PET-MAD, relaxations of the shaken end members, with the choice of their supercell (110 atoms): 62 s on 4 vCPUs (AMD EPYC).", "HSE06 single point with band energies, 4 runs (11 atoms, bands at 5 k-points): from 8 s (48 k-points) to 22 s (10 k-points) on 16 vCPUs, summing to 46 s.", "icet and the learned potential PET-MAD, search for a special quasirandom structure, and its relaxation to start DFT from (110 atoms): 77 s on 4 vCPUs (AMD EPYC).", "r²SCAN+SOC single point with band energies, 2 runs (11 atoms, 10 k-points, bands at 5 k-points): 12 to 14 s each on 4 vCPUs (Intel Xeon).", "HSE06 single point with unfolded bands (110 atoms, 1 k-point, bands at 5 k-points): 34 min on 16 vCPUs (Intel Xeon).", "Together these used 10 vCPU-hours.", "Its runs, timed or not, include those on its pure end members."]}}